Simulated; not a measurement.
{"formula": "LuMnO3", "space_group": "P6_3cm", "property": "relaxed structure and ground state", "method": {"name": "revPBE", "program": "dft", "in_general": "The crystal is relaxed with density functional theory in a plane-wave PAW code, using revPBE, a GGA functional, with spin. DFT starts from a learned potential's guess (PET-MAD or PET-OMat) where that lies near the starting structure, and from the starting structure too where the guess goes far. A few collinear magnetic orders are tried wherever a moment survives, and the relaxation keeps the starting symmetry unless such an order lowers it. All this is at 0 K, for perfectly ordered crystals, without zero-point energy, spin–orbit coupling, a Hubbard U or long-range dispersion forces."}, "values": {"volume_Å3_per_atom": 12.4, "density_g_per_cm3": 7.44, "formation_energy_eV_per_atom": -2.504, "band_gap_eV": 0.6, "least_direct_gap_eV": 0.6, "magnetic_order": "ferrimagnetic", "net_spin_moment_μB_per_formula_unit": 1.33, "largest_atomic_spin_moment_μB": 3.1}, "structure": {"cell": {"a": 6.105, "c": 11.524}, "sites": [["Lu", "2a", 0, 0, 0], ["Lu", "4b", "1/3", "2/3", 0.0472], ["Mn", "6c", 0.3339, 0, 0.277], ["O", "2a", 0, 0, 0.3019], ["O", "4b", "1/3", "2/3", 0.256], ["O", "6c", 0.3053, 0, 0.1127], ["O", "6c", 0.3611, 0, 0.4405]], "relaxed_in": "revPBE", "starting_structure": "a measured one from the Crystallography Open Database", "before_relaxation": {"space_group": "P6_3cm", "cell": {"a": 6.038, "c": 11.361}, "sites": [["Lu", "2a", 0, 0, 0], ["Lu", "4b", "1/3", "2/3", 0.0436], ["Mn", "6c", 0.3355, 0, 0.2747], ["O", "2a", 0, 0, 0.3024], ["O", "4b", "1/3", "2/3", 0.2549], ["O", "6c", 0.307, 0, 0.1097], ["O", "6c", 0.3614, 0, 0.4377]]}}, "measured": ["Measured at 293 K: a = 6.038 Å and c = 11.361 Å (Acta Crystallographica E, 2001; COD 2200582). The relaxed volume is 3.7% larger. In the measured cell, the relaxed fractional coordinates put every atom within 0.04 Å of its measured place."], "notes_on_the_results": {"notes": ["Relaxed LuMnO₃: space group P6_3cm, 30 atoms in the primitive cell, 12.40 Å³ per atom, 7.44 g/cm³", "Neighbours: Lu1 and Lu2 have 7 O at 2.26 to 2.41 Å. Mn has 5 O at 1.89 to 2.06 Å [MnO₅ trigonal bipyramid]. O1 and O2 have 3 Mn at 2.05 to 2.06 Å and 1 Lu at 2.28 to 2.41 Å. O3 and O4 have 1 Mn at 1.89 to 1.90 Å and 3 Lu at 2.26 to 2.31 Å. The shortest Lu–Mn distance is 3.28 Å, Mn–Mn 3.52 Å and Lu–Lu 3.52 Å.", "Formation energy: −2.504 eV per atom, from hcp Lu (space group P6_3/mmc), α-Mn (space group I-43m, taken as ferrimagnetic, unlike the real metal) and O₂ molecules.", "Magnetism: undecided, since the lowest states are too close to rank with confidence. One has opposed spins and no net moment, and the results here are for another, which is ferrimagnetic, with a net moment of 1.33 μB per formula unit (μ₀M = 0.251 T). Spins are opposed in 2/3 of the Mn–Mn pairs at 3.52 Å. The moments within atomic spheres, whose radii are about 0.4 of each atom's shortest bond and so grow with it, are Mn 3.10 and −3.00 μB.", "This is the lowest state found from 13 collinear starts. On the structure relaxed from parallel spins, rougher runs with fewer k-points give the states these energies in meV per Mn, by the share of Mn–Mn pairs that are opposed: this order (2/3 at 3.55 Å, 4/9 at 6.10 Å and none at 6.14 Å), −55; 2/3 at 3.55 Å, 5/9 at 6.10 Å and none at 6.14 Å, −55; 2/3 at 3.55 Å, 2/3 at 6.10 Å and 2/3 at 6.14 Å, −51; 4/9 at 3.55 Å, 2/9 at 6.10 Å and 2/3 at 6.14 Å, −32; parallel, 0. With each relaxed and with the full k-points, this state lies 59 meV per Mn below parallel spins. The list leaves out further states, from −32 up. In the list, the state at 0 is a metal.", "Band gap (revPBE): 0.60 eV, direct, at Γ. Both edges belong to the majority spin. The valence bands are as high at a point near k = (0.21, 0, 0), to within 0.01 eV. Here k is in the reciprocal axes of the conventional cell."], "on_the_method": {"caveats": ["Its ground state is ferrimagnetic by opposed spins, unequal in size or number, on sites that are all alike in the starting structure."]}}, "run_times": {"this_calculation": ["revPBE single point, 5 runs (30 atoms, spin-polarised): from 25 s (32 k-points) to 46 s (100 k-points, light settings) on 4 vCPUs (AMD EPYC), summing to 3.1 min.", "revPBE single point, 16 runs (spin-polarised): from 14 s (30 atoms, 75 k-points, light settings) to 96 s (60 atoms, 72 k-points) on 16 vCPUs, summing to 13 min.", "revPBE relaxation, 4 runs (spin-polarised): from 41 s (60 atoms, 24 k-points, 6 steps) to 1.9 min (30 atoms, 75 k-points, 5 steps) on 16 vCPUs, summing to 4.9 min.", "revPBE single point with band energies, 2 runs (30 atoms, 144 k-points, spin-polarised): 47 s (bands at 12 k-points) and 2.3 min (bands at 77 k-points) on 16 vCPUs.", "Together these used 5.8 vCPU-hours."]}}